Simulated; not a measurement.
{"formula": "NaV(HPO4)2", "space_group": "C2/c", "property": "band gap and magnetic moments under pressure", "method": {"name": "r²SCAN+U (U = 1 eV on V), from cells of slightly less and more volume with the shape and atoms relaxed, at 0 K", "program": "dft", "known_error": "In our tests of r²SCAN on nine mostly stiff crystals without moments, the gap's dE/d ln V was on average 1.0 eV from the measured one and its dE/dP 7 meV per GPa, though a soft crystal's error per GPa can be many times that, and those tests say nothing of a magnet's slopes."}, "notes": ["The remaining notes are on the crystal's structure and ground state.", "In our tests on oxides, the gap in r²SCAN with a U missed measured ones by 0.5 eV on average, and was about as often too wide as too narrow.", "r²SCAN+U can choose the wrong magnetic order, or give one to a crystal that really has none."], "caution": "Some of these results are doubtful; see the notes after them.", "structure": {"cell": {"a": 7.909, "b": 9.804, "c": 8.562, "beta": 107.93}, "sites": [["Na", "4c", 0.25, 0.25, 0], ["V", "4e", 0, 0.1465, 0.25], ["H", "8f", 0.1889, 0.4824, 0.5514], ["P", "8f", 0.2209, 0.0993, 0.6428], ["O", "8f", 0.0606, 0.1475, 0.5049], ["O", "8f", 0.1467, 0.4811, 0.4293], ["O", "8f", 0.1752, 0.0008, 0.7637], ["O", "8f", 0.1815, 0.2829, 0.2491]], "relaxed_in": "r²SCAN+U (U = 1 eV on V)", "starting_structure": "a calculated one from the Open Quantum Materials Database"}, "values": {"gap_slope_with_pressure_meV_per_GPa": 4.1, "gap_slope_with_log_volume_eV": -0.2, "least_direct_gap_slope_with_log_volume_eV": -0.26, "log_moment_slope_with_log_volume": 0.04, "hydrostatic_bulk_modulus_GPa": 49.6}, "ground_state": {"method": "r²SCAN+U", "program": "dft", "energy_above_hull_meV_per_atom": 3, "band_gap_eV": 1.77, "magnetic_order": "antiferromagnetic"}, "notes_on_the_results": {"notes": ["With 2% less and more volume (steps of 0.02 in ln V), and the shape and atoms relaxed, in the same magnetic order, the pressure changes by +1.01 and −0.97 GPa, which is a bulk modulus of 49.6 GPa. Each 1% of volume changes a by 1.17%, b by −0.36% and c by 0.32%, and the angles too.", "The r²SCAN+U gap changes by +3 meV when squeezed and by −5 meV when stretched, so dE/d ln V is −0.20 eV and dE/dP is 4.1 meV per GPa.", "The least direct gap changes by +4 meV when squeezed and by −6 meV when stretched, so its dE/d ln V is −0.26 eV and its dE/dP is 5.3 meV per GPa.", "The integral of the spin density's size, which is 0.15 μB per atom, changes by −0.07% when squeezed and by +0.08% when stretched, so d ln m/d ln V is 0.04.", "A slope of under 1 eV in the volume is within the method's error, so even its sign is unsure."]}, "run_times": {"this_property": ["r²SCAN+U relaxation in a fixed cell, 9 runs (56 atoms, 72 k-points, spin-polarised): from 91 s (2 steps) to 4.8 min (8 steps) on 16 vCPUs (Intel Xeon), summing to 25 min.", "r²SCAN+U single point with band energies, 3 runs (56 atoms, 72 k-points, bands at 57 k-points, spin-polarised): 95 s to 1.9 min each on 16 vCPUs (Intel Xeon), summing to 5.1 min.", "Together these used 8.1 vCPU-hours."]}}